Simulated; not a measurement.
{"formula": "KGaP4O12", "space_group": "C2/m", "property": "electronic permittivity and Born charges", "method": {"name": "HSE06 perturbation theory, with the ions held, on the structure from r²SCAN", "program": "dft", "known_error": "In our tests of HSE06 on 19 crystals without moments, the electronic permittivity was typically 2% from the measured one, and at worst 35% too low."}, "notes": ["The indices and the reflectance, at normal incidence, hold well below the gap and above the vibrations, and the polarisability is by Clausius and Mossotti's relation. A single permittivity is a mean over directions, and the single index and the reflectance follow from the mean electronic permittivity. The principal indices are listed lowest first, and the birefringence is their spread.", "Tensors have x along a and y in the plane of a and b, and a Born tensor is that of the atom at its site's listed position, with a row for each direction of the field. An element's sites are numbered in the structure's order.", "The structure's stability wasn't tested in HSE06.", "The remaining notes are on the crystal's structure and ground state.", "The gap in r²SCAN is typically 20 to 30% too narrow, by our tests."], "structure": {"cell": {"a": 16.828, "b": 12.285, "c": 5.134, "beta": 101.08}, "sites": [["K", "4i", 0.0912, 0, 0.7429], ["Ga", "4e", 0.25, 0.25, 0], ["P", "8j", 0.0773, 0.2223, 0.1641], ["P", "8j", 0.1897, 0.3799, 0.4689], ["O", "4g", 0, 0.2851, 0], ["O", "4i", 0.3414, 0, 0.6086], ["O", "8j", 0.0539, 0.1229, 0.2881], ["O", "8j", 0.1081, 0.3149, 0.3821], ["O", "8j", 0.1381, 0.2124, 0.9841], ["O", "8j", 0.2164, 0.3743, 0.7628], ["O", "8j", 0.249, 0.152, 0.694]], "relaxed_in": "r²SCAN", "starting_structure": "a measured one from the Crystallography Open Database"}, "values": {"electronic_permittivity": 2.26, "refractive_index": 1.5, "principal_refractive_indices": [1.499, 1.501, 1.513], "birefringence": 0.015, "reflectance_below_the_gap": 0.041, "electronic_polarisability_Å3_per_formula_unit": 18.4, "electronic_permittivity_tensor": [[2.26, 0, 0.02], [0, 2.25, 0], [0.02, 0, 2.27]], "born_charges_e": [{"site": "K", "mean": 1.26, "tensor": [[1.18, 0, -0.03], [0, 1.39, 0], [-0.01, 0, 1.22]]}, {"site": "Ga", "mean": 3.39, "tensor": [[3.51, -0.14, -0.42], [-0.08, 2.85, 0.05], [-0.32, -0.51, 3.83]]}, {"site": "P1", "mean": 3.43, "tensor": [[4.11, 0.23, 0.53], [0.41, 2.93, 0.38], [0.36, 0.07, 3.24]]}, {"site": "P2", "mean": 3.65, "tensor": [[3.06, 0.21, 0.09], [-0.21, 4.33, -0.25], [0.18, 0.44, 3.54]]}, {"site": "O1", "mean": -1.66, "tensor": [[-2.52, 0, -1.22], [0, -0.98, 0], [-1.01, 0, -1.47]]}, {"site": "O2", "mean": -1.83, "tensor": [[-0.77, 0, -0.06], [0, -3.74, 0], [-0.1, 0, -0.98]]}, {"site": "O3", "mean": -1.32, "tensor": [[-1.3, -0.26, 0.01], [-0.28, -1.43, 0.26], [0.04, 0.3, -1.22]]}, {"site": "O4", "mean": -1.68, "tensor": [[-1.7, -0.88, -0.62], [-0.8, -1.8, -0.82], [-0.59, -0.9, -1.53]]}, {"site": "O5", "mean": -1.57, "tensor": [[-2.4, -0.16, 0.53], [-0.16, -0.97, -0.1], [0.39, -0.01, -1.33]]}, {"site": "O6", "mean": -1.55, "tensor": [[-0.96, 0.07, -0.14], [0.14, -1.4, 0.55], [-0.13, 0.43, -2.28]]}, {"site": "O7", "mean": -1.55, "tensor": [[-1.5, 0.23, 0.47], [0.36, -1.42, -0.43], [0.48, -0.39, -1.72]]}]}, "ground_state": {"method": "r²SCAN", "program": "dft", "energy_above_hull_meV_per_atom": 0, "magnetic_order": "none"}, "run_times": {"this_property": ["HSE06 single point (36 atoms, 9 k-points): 49 s on 16 vCPUs (Intel Xeon).", "HSE06 DFPT permittivity and Born charges with their ground state (36 atoms, 9 k-points, further k-points of its own for the field's response): 1.9 min on 32 vCPUs (Intel Xeon).", "Together these used 72 vCPU-minutes."]}}